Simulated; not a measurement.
{"series": "Pt(acac)2* (acac is acetylacetonate, C5H7O2), on the clean faces of conductors", "what_changes": "the face", "about": "These values are gathered from the members' own records, and the series may have further members that aren't given here. A pair of members is compared in the methods that have both. The methods disagree on it if two put it in opposite orders, each by more than any stated margin, and it's otherwise too close to tell if one is within that margin. Signs are counted likewise. A percentage is null where the mean size is within the margin. Agreement between methods doesn't show that they're right.", "quantities": [{"quantity": "the energy of Pt(acac)2(g) → Pt(acac)2*, in eV", "methods_and_checks": ["Plane-wave PAW DFT. rev-vdW-DF2 made the structures and vibrations, from starts that learned potentials proposed, and r²SCAN+rVV10, optB88-vdW and RPBE are single points on those structures. optB88-vdW is close kin to rev-vdW-DF2, so their agreement shows little, and RPBE has no dispersion, so it binds large fragments too weakly. A star marks what is adsorbed. Each fragment is alone in its cell on a clean face, where a film that grows is crowded and rough. Energies are electronic, with no zero-point energy unless they say so. Against 9 binding energies of H, O and small molecules on Ru, Rh and Ir, derived from measurements, the mean absolute error was 0.33 eV (29% of the mean size) in rev-vdW-DF2, 0.49 (43%) in r²SCAN+rVV10, 0.33 (29%) in optB88-vdW and 0.29 (25%) in RPBE. In rev-vdW-DF2, all of them were too strong. RPBE's error is mostly that of NH₃ and two alkanes, which it binds too weakly or not at all. In rev-vdW-DF2, 7 differences between them of over 0.2 eV (0.61 on average) were 25% off, and 100% had the right sign. So rev-vdW-DF2 missed our pass mark (0.2 eV and 25%, with differences under 50% off and 85% right in sign). Trends between faces are barely tested. No measured case had a halogen, a precursor or a large ligand, or was on Mo or a compound. In all 26 whole reactions that were checked against tabulated enthalpies (of metal halides, carbonyls and RuO₄), all four methods put the way from the gaseous precursor to the film too far uphill, by a mean 1.6 to 1.9 eV a molecule (47% to 57% of the mean size). Their spread doesn't show this error, and how it's shared among the steps is unknown."], "members": [{"member": "Pt(111)", "rev-vdW-DF2": -2.47, "r²SCAN+rVV10": -3.2, "optB88-vdW": -2.62, "RPBE": 0.64}, {"member": "PtSi(011)", "rev-vdW-DF2": -2.11, "r²SCAN+rVV10": -2.62, "optB88-vdW": -2.31, "RPBE": -0.41}], "agreement": {"margin": 0.05, "all methods but RPBE": {"on_each_member's_sign": {"agree": 2, "disagree": 0}, "on_each_pair's_order": {"agree": 1, "disagree": 0}}, "all methods": {"on_each_member's_sign": {"agree": 1, "disagree": 1}, "on_each_pair's_order": {"agree": 0, "disagree": 1}}, "r²SCAN+rVV10 against rev-vdW-DF2": {"on_each_member's_sign": {"agree": 2, "disagree": 0}, "on_each_pair's_order": {"agree": 1, "disagree": 0}, "mean_difference": -0.62, "mean_absolute_difference_as_percent_of_the_mean_size": 27.1, "mean_absolute_difference_in_changes_between_members_as_percent_of_their_mean_size": 61.1}, "optB88-vdW against rev-vdW-DF2": {"on_each_member's_sign": {"agree": 2, "disagree": 0}, "on_each_pair's_order": {"agree": 1, "disagree": 0}, "mean_difference": -0.175, "mean_absolute_difference_as_percent_of_the_mean_size": 7.6, "mean_absolute_difference_in_changes_between_members_as_percent_of_their_mean_size": 13.9}, "RPBE against rev-vdW-DF2": {"on_each_member's_sign": {"agree": 1, "disagree": 1}, "on_each_pair's_order": {"agree": 0, "disagree": 1}, "mean_difference": 2.41, "mean_absolute_difference_as_percent_of_the_mean_size": 105.0, "mean_absolute_difference_in_changes_between_members_as_percent_of_their_mean_size": 391.7}}}]}